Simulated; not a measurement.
{"formula": "ZrNi6Al6", "space_group": "Immm", "property": "magnetic ground state among collinear orders", "method": {"name": "r²SCAN", "program": "dft", "known_error": "On metals of V to Ni other than oxides and halides in our tests, it told rightly whether a magnet has a net moment or is an antiferromagnet in 82 of 96, made strong magnets' net moments 14% too large on average, and gave moments to 13 of 22 that have no magnetic order. Its competing phases and elements may have used any of our builds. Put on one zero, their energies agreed within 0.13 meV per atom in nine of ten, but about one magnetic run in fifty ended in another state."}, "notes": ["The moments are spins alone, and a site's is that within a sphere whose radius is about 0.4 of its atom's shortest bond.", "A label such as Ni1 counts that element's sites, in the structure's order.", "The polarisation is averaged over about 0.1 eV.", "Moments that are too large can reverse the polarisation's sign, as they do in iron.", "In our tests r²SCAN made most magnetic metals' net moments too large, a few by over half. A weak moment can be several times too large, and even a large one may not be real."], "caution": "Some of these results are doubtful; see the notes after them.", "structure": {"cell": {"a": 4.862, "b": 8.194, "c": 8.458}, "sites": [["Zr", "2a", 0, 0, 0], ["Ni", "4h", 0, 0.2652, 0.5], ["Ni", "8k", 0.25, 0.25, 0.25], ["Al", "4g", 0, 0.3368, 0], ["Al", "4i", 0, 0, 0.3447], ["Al", "4j", 0.5, 0, 0.1877]], "relaxed_in": "r²SCAN", "starting_structure": "a calculated one from the Alexandria database"}, "values": {"magnetic_order": "ferromagnetic", "kind_of_order_is_decided_in_this_method": false, "net_moment_μB_per_formula_unit": 0.67, "magnetisation_T": 0.047, "site_moments_μB": {"Zr": 0.03, "Ni1": 0.14, "Ni2": 0.11}, "spin_polarisation_at_fermi_level_percent": 25, "list_of_orders": [{"order": "parallel spins", "energy_meV_per_magnetic_atom": 0}, {"order": "no moments", "energy_meV_per_magnetic_atom": 2.3}]}, "ground_state": {"method": "r²SCAN", "program": "dft", "energy_above_hull_meV_per_atom": 68}, "notes_on_the_results": {"notes": ["By their coarse meshes of k-points, the list's energies can be several meV off.", "The magnetic order is undecided, since the lowest states are too close to rank with confidence. One of them has no moments, and the values are for another. DFT often gives a metal weak moments that the real one lacks, so this one's may not be real.", "No state is clearly lower than this one, of those found from seven collinear starts. The list's distances and energies, per Ni, are from rougher runs with fewer k-points, on the structure relaxed from parallel spins. With the two compared states relaxed and with the full k-points, the best other state lies 2.2 meV per Ni higher. One rougher run, whose opposed spins are slight within the atomic spheres, ended 0.7 meV per Ni above parallel spins, and isn't counted among the other states."]}}